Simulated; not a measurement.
{"material": "amorphous SiO₂/largely crystalline HfO₂ with an oxide layer of La, at 3.6×10¹⁴ cations/cm²", "family": "thinner and thicker dipole layers between amorphous silica and largely crystalline hafnia", "design": {"dopant": "La", "codopant": null, "share": 50, "cations": 4}, "added_cations_1e14_per_cm2": {"La": 3.63}, "method": "Learned potentials made this structure. NEP89 quenched the two films, and PET-MAD relaxed them, and then, with every mass set to 25 u, melted the middle of the stack at 5000 K, held it at 3200 K for 4.5 ps, cooled it to 1400 K in 9 ps and then to 100 K, and relaxed it. r²SCAN at 500 eV (PAW, Γ point, dipole correction) then relaxed it for up to 12 steps, towards 0.12 eV/Å. Atoms tagged 0 stayed where the potentials put them, and those tagged 2 moved as one body. The undoped stacks' and crystalline oxides' values were calculated beforehand in the DFT code, with the same PAW files. A threshold shift is the vacuum step of a blank, which is the same stack with a layer of HfO₂, less this stack's. The blank's layer has as many cations as this one. What HSE06 adds to the blank is taken from a blank with eight. No cell was tested for whether bonds still join the silica to the hafnia.", "check_against_measurements": "At this dose the method failed its check. With La, Al and Y, mean shifts from the blank were 0.165 V off, where predicting no shift gives 0.166, though the three came out in the measured order. From the stack with no layer, which wasn't the check's zero, they were 0.05 V off. The measured values were interpolated or scaled from other doses, and the other elements and quantities are unchecked at this one. Measured with La alone, in other stacks: −55 mV for each 10¹⁴/cm² (Suarez-Segovia et al., IEEE Electron Device Letters), and −0.35 V from a cap of unknown dose (Sato et al., VLSI Symposium 2008).", "limits": "There is no silicon channel, gate metal or fixed charge, and the layer was put at the interface by hand. The potentials have no explicit long-range electrostatics. PET-MAD's energies favour large dipoles more than r²SCAN's do, so it probably exaggerates differences between layers. The slab's free faces can set its gap. The melt's height is fixed by an assumed volume for each oxide, which the added thickness mostly repeats.", "note": "This is one small glass. Its step scatters from glass to glass by 0.6 to 1.2 V, depending on the layer, so only the mean of many is a prediction. A state's shares are as the DFT code divides it among the atoms, and another division would give other shares.", "zero_of_the_shifts": "The blank only adds HfO₂ to HfO₂, which should shift nothing, yet its vacuum step lies 0.21 ± 0.05 V from that of the stack with no layer, for an unknown cause. So the zero of these shifts is unsure by about that much, and those from the blank were mostly more negative than the measured ones.", "threshold_shift_of_all_cells_V": {"mean": -0.358, "standard_error": 0.069, "cells": 128, "mean_from_the_stack_with_no_layer": -0.145}, "r2SCAN": {"vacuum_step_hafnia_less_silica_eV": -0.69, "slab_gap_eV": 4.452, "highest_filled_state_shares": {"Si": 0.0, "O": 0.95, "Hf": 0.05, "La": 0.0}, "lowest_empty_state_shares": {"Si": 0.0, "O": 0.39, "Hf": 0.59, "La": 0.02}, "threshold_shift_V": -0.644, "largest_force_left_eV_per_angstrom": 0.097, "dopants": {"La": {"effective_coordination_number": 5.58, "oxygen_bond_angstrom": 2.429, "share_of_its_oxygens_on_Si": 0.57, "share_of_its_oxygens_on_Hf": 0.78}}, "Si_O_Si_bridges": 38, "oxygens_on_one_Si": 20, "O_O_bonds": 0}, "structure_from_the_learned_potentials": {"cell_angstrom": [10.5, 10.5, 28.0], "elements": "Si O O Si Si O O O O Si O O O Si O Si O Si O O O O Si O Si Si Si Si O O Si O O O Si Si Si Si O O O O Si O O O Si O O O O O O O O Si O O O O O O O O O Si O Si O Si O Si O O O Hf O O Hf O Hf Hf Hf O O Hf Hf O Hf O O O Hf O Hf O O O O O Hf Hf O O Hf O Hf O O O O O O Hf Hf O O Hf O O O O O Hf O Hf O O O Hf O Hf O O O Hf Hf O O Hf O O O O O La O La O La La O O O", "tags": "0111101011101010110111000111001100110100100001010011111111011110001000012122112121212112222112111121222122111121111221221211222222122112121121211111111111", "positions_angstrom": [[6.169, 8.598, 8.413], [5.813, 10.294, 15.224], [0.223, 5.52, 10.377], [9.905, 0.503, 11.538], [8.051, 6.592, 15.498], [3.147, 6.063, 6.654], [1.473, 7.685, 11.433], [7.966, 6.501, 5.91], [5.381, 8.094, 9.717], [6.86, 1.024, 15.366], [6.972, 6.408, 16.765], [3.481, 0.656, 8.073], [6.655, 1.393, 16.943], [1.668, 5.991, 7.344], [5.928, 8.863, 12.169], [1.436, 3.488, 6.045], [9.856, 9.483, 12.046], [1.743, 2.077, 12.316], [7.749, 8.847, 8.604], [8.424, 0.752, 15.145], [5.024, 1.28, 10.092], [9.7, 7.006, 12.528], [9.06, 3.06, 6.39], [9.16, 4.525, 7.035], [2.323, 1.757, 8.261], [10.478, 4.042, 10.962], [5.502, 4.771, 11.939], [0.865, 6.975, 10.085], [2.502, 4.258, 5.032], [5.231, 5.897, 5.254], [8.664, 7.746, 9.391], [9.627, 4.191, 12.345], [0.892, 1.212, 8.783], [1.892, 6.64, 8.824], [6.074, 7.683, 11.125], [5.188, 3.216, 14.59], [6.396, 6.218, 6.398], [0.253, 8.203, 12.473], [6.425, 4.864, 7.335], [9.197, 1.808, 7.424], [7.655, 7.22, 10.641], [5.918, 7.503, 7.253], [6.14, 3.351, 6.758], [2.119, 2.193, 6.709], [5.834, 2.175, 7.827], [2.954, 2.776, 9.367], [3.899, 4.96, 5.681], [4.912, 4.391, 13.443], [10.445, 3.09, 5.45], [4.702, 3.563, 6.009], [7.056, 6.777, 14.175], [3.342, 1.844, 11.943], [10.167, 8.098, 9.874], [1.384, 3.441, 11.52], [7.062, 4.517, 11.969], [4.004, 2.467, 10.57], [4.729, 3.859, 10.87], [9.858, 3.149, 9.74], [7.493, 2.953, 5.875], [0.839, 8.42, 13.941], [1.031, 0.827, 11.584], [9.279, 0.651, 10.006], [1.407, 2.188, 13.906], [9.209, 6.753, 8.242], [0.376, 6.528, 6.423], [5.028, 0.92, 8.492], [9.23, 1.525, 12.553], [9.854, 1.72, 8.906], [5.696, 10.062, 7.992], [9.309, 6.097, 6.793], [1.32, 4.409, 7.404], [9.197, 4.616, 18.137], [7.391, 10.148, 21.151], [0.081, 4.206, 17.357], [2.137, 2.413, 22.916], [5.641, 3.784, 21.441], [4.054, 5.65, 17.583], [9.12, 6.189, 18.507], [3.893, 6.368, 22.544], [2.983, 3.111, 17.018], [2.141, 3.783, 21.443], [5.367, 10.033, 17.534], [9.14, 9.034, 21.444], [5.504, 8.763, 19.265], [5.644, 5.222, 22.967], [7.272, 2.024, 18.826], [0.563, 7.741, 18.871], [7.389, 7.622, 20.959], [0.393, 6.369, 22.544], [0.388, 7.621, 20.959], [9.141, 7.664, 22.917], [7.807, 3.906, 17.566], [2.06, 8.267, 15.421], [5.643, 10.473, 22.966], [2.116, 4.902, 17.326], [4.122, 8.345, 17.062], [9.299, 3.604, 19.408], [5.606, 3.459, 19.175], [2.138, 7.663, 22.919], [1.937, 1.029, 19.102], [2.14, 9.033, 21.445], [7.393, 6.369, 22.543], [3.886, 7.621, 20.96], [9.025, 7.765, 15.866], [0.391, 1.12, 22.541], [0.391, 10.147, 21.153], [0.424, 2.192, 18.713], [8.769, 5.187, 14.882], [2.1, 3.588, 19.272], [9.211, 8.696, 19.237], [0.387, 2.371, 20.957], [4.039, 2.116, 14.591], [2.256, 6.202, 15.773], [5.907, 4.831, 17.76], [7.42, 7.647, 18.744], [9.141, 10.472, 22.967], [3.884, 2.371, 20.958], [2.435, 1.509, 15.772], [0.393, 4.898, 21.154], [2.142, 10.472, 22.968], [2.577, 10.209, 15.024], [5.638, 2.414, 22.912], [1.907, 6.268, 18.759], [3.9, 7.358, 18.844], [2.144, 5.221, 22.968], [3.891, 1.12, 22.542], [9.138, 2.414, 22.913], [3.891, 4.897, 21.154], [5.639, 7.664, 22.915], [9.141, 3.785, 21.441], [6.577, 2.338, 14.388], [7.392, 1.12, 22.54], [3.89, 10.147, 21.154], [5.56, 0.912, 19.101], [0.569, 1.556, 16.652], [5.64, 9.035, 21.443], [3.605, 2.027, 18.83], [7.386, 2.373, 20.956], [5.884, 6.31, 19.11], [8.379, 5.698, 12.901], [9.142, 5.223, 22.967], [7.221, 9.159, 17.454], [7.392, 4.9, 21.151], [0.855, 8.572, 17.063], [3.688, 8.059, 14.125], [9.549, 2.692, 14.386], [2.252, 8.684, 19.374], [4.39, 10.074, 13.343], [3.764, 0.744, 17.209], [9.395, 9.895, 16.799], [4.807, 6.524, 15.131], [9.082, 1.159, 18.612], [5.388, 4.15, 15.883], [5.282, 6.357, 11.694]]}, "structure_after_r2SCAN": {"cell_angstrom": [10.5, 10.5, 28.0], "elements": "Si O O Si Si O O O O Si O O O Si O Si O Si O O O O Si O Si Si Si Si O O Si O O O Si Si Si Si O O O O Si O O O Si O O O O O O O O Si O O O O O O O O O Si O Si O Si O Si O O O Hf O O Hf O Hf Hf Hf O O Hf Hf O Hf O O O Hf O Hf O O O O O Hf Hf O O Hf O Hf O O O O O O Hf Hf O O Hf O O O O O Hf O Hf O O O Hf O Hf O O O Hf Hf O O Hf O O O O O La O La O La La O O O", "tags": "0111101011101010110111000111001100110100100001010011111111011110001000012122112121212112222112111121222122111121111221221211222222122112121121211111111111", "positions_angstrom": [[6.169, 8.598, 8.413], [6.051, 10.272, 15.09], [0.2, 5.566, 10.353], [9.999, 0.548, 11.544], [8.242, 6.585, 15.363], [3.147, 6.063, 6.654], [1.536, 7.722, 11.389], [7.966, 6.501, 5.91], [5.425, 8.047, 9.718], [7.094, 1.002, 15.233], [7.165, 6.403, 16.619], [3.481, 0.656, 8.073], [6.866, 1.4, 16.794], [1.668, 5.991, 7.344], [6.094, 8.93, 12.085], [1.436, 3.488, 6.045], [9.96, 9.528, 12.054], [1.832, 2.14, 12.246], [7.749, 8.847, 8.604], [8.659, 0.742, 15.036], [5.053, 1.296, 10.08], [9.816, 7.048, 12.528], [9.06, 3.06, 6.39], [9.16, 4.525, 7.035], [2.323, 1.757, 8.261], [10.53, 4.064, 10.913], [5.656, 4.774, 11.802], [0.881, 7.01, 10.073], [2.502, 4.258, 5.032], [5.231, 5.897, 5.254], [8.703, 7.775, 9.374], [9.741, 4.209, 12.326], [0.892, 1.212, 8.783], [1.892, 6.64, 8.824], [6.171, 7.696, 11.116], [5.42, 3.177, 14.468], [6.396, 6.218, 6.398], [0.359, 8.249, 12.467], [6.425, 4.864, 7.335], [9.197, 1.808, 7.424], [7.744, 7.225, 10.646], [5.918, 7.503, 7.253], [6.14, 3.351, 6.758], [2.119, 2.193, 6.709], [5.834, 2.175, 7.827], [2.997, 2.805, 9.31], [3.899, 4.96, 5.681], [5.148, 4.329, 13.308], [10.445, 3.09, 5.45], [4.702, 3.563, 6.009], [7.243, 6.815, 14.048], [3.428, 1.935, 11.889], [10.205, 8.147, 9.83], [1.459, 3.485, 11.425], [7.213, 4.547, 11.697], [4.062, 2.53, 10.506], [4.803, 3.929, 10.735], [9.89, 3.17, 9.703], [7.493, 2.953, 5.875], [1.003, 8.464, 13.905], [1.133, 0.865, 11.54], [9.307, 0.668, 10.03], [1.577, 2.266, 13.842], [9.209, 6.753, 8.242], [0.376, 6.528, 6.423], [5.028, 0.92, 8.492], [9.381, 1.605, 12.546], [9.854, 1.72, 8.906], [5.696, 10.062, 7.992], [9.309, 6.097, 6.793], [1.32, 4.409, 7.404], [9.451, 4.592, 17.968], [7.651, 10.112, 20.991], [0.314, 4.208, 17.137], [2.397, 2.377, 22.756], [5.902, 3.748, 21.281], [4.298, 5.627, 17.443], [9.346, 6.157, 18.348], [4.153, 6.332, 22.384], [3.221, 3.095, 16.868], [2.401, 3.747, 21.283], [5.593, 10.001, 17.374], [9.4, 8.998, 21.284], [5.74, 8.726, 19.093], [5.904, 5.186, 22.807], [7.494, 1.974, 18.679], [0.816, 7.714, 18.722], [7.65, 7.586, 20.799], [0.653, 6.333, 22.384], [0.648, 7.585, 20.799], [9.401, 7.628, 22.757], [8.057, 3.879, 17.42], [2.307, 8.265, 15.317], [5.903, 10.436, 22.806], [2.365, 4.885, 17.175], [4.329, 8.321, 16.892], [9.607, 3.604, 19.244], [5.858, 3.414, 19.023], [2.398, 7.626, 22.759], [2.188, 1.01, 18.95], [2.4, 8.997, 21.285], [7.653, 6.333, 22.383], [4.146, 7.585, 20.8], [9.261, 7.703, 15.768], [0.651, 1.084, 22.381], [0.651, 10.111, 20.993], [0.664, 2.159, 18.566], [8.886, 5.167, 14.733], [2.349, 3.564, 19.108], [9.461, 8.659, 19.07], [0.647, 2.335, 20.797], [4.271, 2.074, 14.464], [2.498, 6.189, 15.623], [6.152, 4.81, 17.63], [7.666, 7.629, 18.577], [9.401, 10.436, 22.807], [4.144, 2.335, 20.798], [2.653, 1.511, 15.653], [0.653, 4.862, 20.994], [2.402, 10.435, 22.808], [2.766, 10.219, 14.885], [5.898, 2.378, 22.752], [2.139, 6.236, 18.603], [4.142, 7.331, 18.688], [2.404, 5.185, 22.808], [4.152, 1.084, 22.382], [9.398, 2.378, 22.753], [4.151, 4.861, 20.993], [5.899, 7.628, 22.755], [9.401, 3.749, 21.281], [6.805, 2.31, 14.247], [7.652, 1.084, 22.38], [4.15, 10.111, 20.994], [5.808, 0.858, 18.958], [0.784, 1.534, 16.517], [5.9, 8.999, 21.282], [3.854, 2.002, 18.681], [7.647, 2.337, 20.796], [6.142, 6.273, 18.975], [8.479, 5.723, 12.734], [9.402, 5.186, 22.807], [7.463, 9.16, 17.308], [7.652, 4.864, 20.991], [1.112, 8.589, 16.944], [3.897, 8.076, 14.001], [9.745, 2.773, 14.414], [2.511, 8.648, 19.22], [4.562, 10.139, 13.248], [4.002, 0.727, 17.059], [9.646, 9.873, 16.652], [4.998, 6.479, 14.971], [9.322, 1.141, 18.468], [5.611, 4.119, 15.751], [5.399, 6.379, 11.723]]}, "run_times": ["melt and quench of 2 cells with the learned potential PET-MAD, 64 runs (154 atoms): 1,943 to 4,357 s each on 4 vCPUs (AMD EPYC, Intel Xeon).", "r²SCAN relaxation, 128 runs (154 atoms): 103 to 865 s each on 16 vCPUs (AMD EPYC, Intel Xeon).", "HSE06 single point, 4 runs (154 atoms): 361 to 417 s each on 16 vCPUs (AMD EPYC)."]}